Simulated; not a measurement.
{"formula": "YScPt4Si2", "space_group": "Amm2", "property": "orbital make-up of the electronic states", "method": {"name": "r²SCAN, with Löwdin's projections of the states", "program": "our DFT code", "known_error": "In our tests on 61 crystals, our DFT code and VASP agreed within 0.05 eV on a centre and 1 point on a share nine times in ten, but another choice of orbitals often changes a share by 10 to 60% of itself, and typically moves a centre by 0.1 eV, or by 0.3 for an early metal's d and 0.7 for a metal's p."}, "notes": ["Our DFT code projects the states on free atoms' orbitals, made orthogonal by Löwdin's method, and our own script averages over energy, so counts and shares are approximate.", "A shell's centre is the mean energy of the middle 80% of its filled states, over all its element's atoms, and its marks are the means around their 10% and 90% points. Its count includes its share of the bonds, so a formally empty shell has one too.", "Energies are from the Fermi level, and states are counted down to −12 eV, or −17 for Y 4d, Sc 3d and Si 3p. A shell may have gaps between its marks, so its centre is a mean and needn't be a level. Weight in a distant band can pull a mark far out, and the centre too.", "Densities of states are of both spins, and are converged to about 5%, except beside narrow peaks and in dips. Those at the Fermi level are averaged over about 0.1 eV, so beside a steep edge they take in its tail.", "The rest of the states lies in shells that aren't named, such as most elements' outer s, or in no orbital, as between the atoms. Most metals' empty p shells aren't projected on, so their neighbours' counts and shares take in part of that weight.", "The d shells of Y and Sc are wide enough to take in part of the neighbours' states, so their weight in the filled states and at the Fermi level can be too high.", "These states are calculated without spin–orbit coupling, which would split Pt 5d."], "structure": {"cell": {"a": 7.007, "b": 3.807, "c": 9.96}, "sites": [["Y", "2a", 0, 0, 0], ["Sc", "2b", 0.5, 0, 0.1032], ["Pt", "4c", 0.2044, 0, 0.6951], ["Pt", "4c", 0.3022, 0, 0.4113], ["Si", "2a", 0, 0, 0.2828], ["Si", "2b", 0.5, 0, 0.8216]], "relaxed_in": "r²SCAN", "starting_structure": "a calculated one from the Open Quantum Materials Database"}, "values": {"filled_shells": {"Y 4d": {"electrons_per_atom": 2.3, "centre_eV": -3.15, "lower_mark_eV": -7.5, "upper_mark_eV": -0.6}, "Sc 3d": {"electrons_per_atom": 1.8, "centre_eV": -2.48, "lower_mark_eV": -6.2, "upper_mark_eV": -0.5}, "Pt 5d": {"electrons_per_atom": 9.0, "centre_eV": -3.93, "lower_mark_eV": -6.0, "upper_mark_eV": -1.9}, "Si 3p": {"electrons_per_atom": 2.9, "centre_eV": -4.63, "lower_mark_eV": -7.2, "upper_mark_eV": -0.9}}, "states_at_the_fermi_level_per_eV_per_atom": 0.26, "mean_states_per_eV_per_atom_in_ranges_from_the_fermi_level": {"−1.5 to 0 eV": 0.44, "−0.3 to 0 eV": 0.26, "0 to 0.3 eV": 0.32, "0 to 1.5 eV": 0.4}, "shares_at_the_fermi_level_percent": {"Si 3p": 27, "Pt 5d": 26, "Sc 3d": 18, "Y 4d": 13, "the rest": 17}, "states_at_the_fermi_level_per_eV_per_atom_of_its_element": {"Y 4d": 0.27, "Sc 3d": 0.37, "Pt 5d": 0.13, "Si 3p": 0.29}}, "ground_state": {"method": "r²SCAN", "program": "our DFT code", "energy_above_hull_meV_per_atom": 26, "magnetic_order": "none"}, "notes_on_the_results": {"notes": ["Within 1.5 eV of the Fermi level the density of states, per eV and atom and averaged over about 0.1 eV, is highest (0.72) at −1.45 eV. Within 1.5 eV of the Fermi level it is lowest (0.25) at −0.05 eV."]}, "run_times": {"this_property": ["Our DFT code, r²SCAN single point with density of states (8 atoms, 500 k-points, 3,240-point k-mesh for the density of states): 41 s on 16 vCPUs (AMD EPYC)."]}}